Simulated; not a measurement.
{"property": "migration barrier of a dopant or an impurity", "host": "ZrN", "host_structure": "rock-salt", "guest": "Pd", "defect": "Pd on a site of Zr, paired with a vacancy of Zr", "definition": "The highest point of the lowest path that was found on which the guest can travel without end in at least one direction, counted from the defect's lowest form (a form is a relaxed local minimum). As for diffusion in equilibrium, the path needn't pass through that form, though a guest that starts there has to get out of it first. Only paths on which the vacancy stays within 4.6 Å of the guest's site count, so the path has any way that the vacancy needs round the guest as well as their exchange. At most one host atom may be on a site of another element, and it has to stay near the guest. It leaves out the energy to form the vacancy.", "method": "Plane-wave PAW DFT in our DFT code, on the host's r²SCAN lattice, with the supercell fixed and all atoms free. Forms were relaxed from many starts and joined by climbing-image elastic bands, in r²SCAN at 420 eV, in 128 sites with 2×2×2 k-points. In all it took 21 relaxations and 25 bands in r²SCAN. r²SCAN's barrier is from single points on the deciding structures, at 520 eV with 4×4×4 k-points. It has no spin polarisation. There is no zero-point, thermal, spin–orbit or added dispersion term.", "known_errors": "r²SCAN missed 10 measured activation energies of solutes in Cu and Al by 0.23 eV on average (at worst 0.56 too low). No other host was checked. The search can miss a lower form or path. A second one, with other random starts and twice the effort, moved 3 of 97 barriers by over 0.1 eV. VASP, on the same structures, came within 0.02 eV of 18 r²SCAN barriers of closed-shell defects in hosts with a gap, on average, and 0.11 at worst.", "migration_barrier_eV": {"r2SCAN": 2.85}, "r2SCAN_barrier_is_for_travel": "in all three dimensions", "directions": {"about": "These are r²SCAN's as relaxed, and those by extent count from form A. Directions and planes are in the conventional cell, and stand for their equivalents, which together may span more dimensions than one path does. All but the lowest had a lighter search, and so are upper bounds.", "r2SCAN_barriers_by_extent_of_travel_eV": {"in all three dimensions": 2.85}}, "path": {"about": "Structures and energies here are r²SCAN's as relaxed, before the final single points, and energies count from form A. A letter stands for all of a form's copies by symmetry, and a hop may be taken either way. Up to five of the lowest forms are listed, with those on the path. Other atoms than those named may lie well off their sites.", "forms": {"A": {"r2SCAN_energy_eV": 0.0, "is": "Pd 0.9 Å from a site of Zr, with a site of Zr empty 3.2 Å from its own. Nearest to the guest are 2 N at 2.07 Å and 2 N at 2.57 to 2.58 Å."}, "B": {"r2SCAN_energy_eV": 0.08, "is": "Pd 0.5 Å from a site of Zr, with a site of Zr empty 4.6 Å from its own. Nearest to the guest are 1 N at 2.07 Å and 4 N at 2.48 to 2.53 Å."}, "C": {"r2SCAN_energy_eV": 2.69, "is": "Pd 0.7 Å from a site of Zr, with a site of Zr empty 3.2 Å from its own. Nearest to the guest are 3 N at 2.15 to 2.19 Å."}, "D": {"r2SCAN_energy_eV": 3.72, "is": "Pd 0.8 Å from a site of N, with a site of Zr empty 2.3 Å from its own, and a host atom on another element's site. Nearest to the guest are 1 N at 2.10 Å and 2 Zr at 2.56 Å."}, "E": {"r2SCAN_energy_eV": 4.44, "is": "Pd 1.0 Å from a site of Zr, with a site of Zr empty 2.3 Å from its own, and a host atom on another element's site. Nearest to the guest are 1 N at 2.24 Å, 2 N at 2.59 Å and 4 Zr at 2.71 to 2.75 Å."}}, "hops": [{"hop": 1, "between": ["A", "C"], "largest_moves": "Zr by 1.7 Å and Pd by 1.5 Å", "r2SCAN_energies_along_it_eV": [0.0, 0.18, 0.42, 0.77, 2.16, 2.85, 2.74, 2.69], "is_the_highest": true}, {"hop": 2, "between": ["A", "A"], "largest_moves": "Pd by 1.5 Å", "r2SCAN_energies_along_it_eV": [0.0, 0.13, 0.26, 0.12, 0.01]}], "a_sequence_of_hops_that_repeats": [1, 1, 2], "at_the_highest_saddle": "Nearest to the guest are 2 N at 2.14 Å and 2 N at 2.40 to 2.53 Å."}, "r2SCAN_as_relaxed_by_sites_in_the_supercell_eV": {"128": 2.85}, "structures": {"about": "The cells are the host's r²SCAN ones. The atoms are those within 4.5 Å of the guest, in Å from it, as r²SCAN relaxed them. The saddle needn't lie beside the lowest form.", "space_group": "Fm-3m (225)", "conventional_cell_ang": [[4.586, 0.0, 0.0], [0.0, 4.586, 0.0], [0.0, 0.0, 4.586]], "supercell_ang": [[0.0, 9.172, 9.172], [9.172, 0.0, 9.172], [9.172, 9.172, 0.0]], "lowest_form": ["Pd 0.00 0.00 0.00", "N -0.80 1.91 -0.01", "N 1.91 -0.80 -0.01", "N -0.63 -0.64 2.41", "N -0.64 -0.64 -2.42", "Zr -0.56 1.65 2.21", "Zr 1.65 -0.56 2.21", "Zr -0.56 1.65 -2.22", "Zr 1.65 -0.56 -2.22", "N -0.63 -3.02 0.00", "N -3.02 -0.63 0.00", "Zr -2.93 1.63 0.00", "Zr 1.63 -2.93 0.00", "N 1.69 1.69 2.39", "N 1.69 1.69 -2.40", "Zr -2.87 -0.62 2.25", "Zr -0.61 -2.87 2.25", "Zr -2.87 -0.62 -2.25", "Zr -0.61 -2.87 -2.25", "N -2.88 1.68 2.28", "N 1.68 -2.88 2.28", "Zr -0.56 4.00 -0.01", "Zr 4.00 -0.56 -0.01", "N -2.88 1.67 -2.29", "N 1.68 -2.88 -2.29", "Zr -2.86 -2.87 0.00", "N 1.69 4.07 0.00", "N 4.07 1.69 0.00"], "highest_saddle": ["Pd 0.00 0.00 0.00", "N 0.11 -2.08 0.47", "N 0.11 0.48 -2.08", "N -2.31 0.46 0.44", "N 2.42 0.48 0.59", "Zr 0.11 -1.91 -1.92", "Zr 0.81 2.09 1.74", "N 0.16 0.39 2.81", "Zr -2.17 -1.85 0.41", "Zr -2.17 0.43 -1.86", "Zr 2.35 0.49 -1.75", "N -0.11 2.98 0.21", "Zr 2.36 -1.86 0.44", "Zr 0.10 -1.88 2.71", "Zr 0.14 2.71 -1.89", "N -2.18 -1.88 -1.88", "Zr -2.14 0.46 2.67", "N 2.38 -1.84 -1.86", "Zr -2.24 2.71 0.42", "Zr 2.57 0.28 2.81", "N -2.17 -1.85 2.70", "N -2.18 2.72 -1.88", "N 2.40 -1.92 2.72", "N 2.38 2.71 -1.96", "Zr 0.11 -4.24 0.41", "Zr 0.13 0.42 -4.24", "N -2.20 2.71 2.69"]}, "warnings_in_any_run_including_those_set_aside": {"cutoff_below_recommended": "The cutoff of 420 eV is below the recommended 500 eV.", "neb_end_point": "The last end point is at least 2.649 eV higher than another geometry on the same side of the energy maximum, so the barrier from this end point is underestimated."}, "run_times": ["a stretch of the search, which is many r²SCAN relaxations and elastic bands, in our DFT code, 5 runs (127 atoms): 1,242 to 6,464 s each on 16 vCPUs (AMD EPYC).", "r²SCAN single point, at the higher cutoff and on the finer mesh, in our DFT code, 3 runs (127 atoms): 439 to 474 s each on 16 vCPUs (AMD EPYC)."]}